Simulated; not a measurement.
{"formula": "HfIrCuIn", "space_group": "F-43m", "property": "optical response and colour of a metal", "method": {"name": "r²SCAN", "program": "dft", "known_error": "In our tests on 21 metals, its reflectance near 633 nm missed the measured one by 4 percentage points in the median, but by 19 to 28 in copper, TiN and AuAl₂, and in an earlier test by 38 in VN."}, "notes": ["The spectrum is that of independent particles, without local fields or spin–orbit coupling. The free electrons' damping isn't calculated, but taken as 0.1 eV. The transitions between bands are smeared by 0.1 eV, and their lifetimes, which would smooth peaks and dips, are left out.", "A reflectance is a flat surface's at normal incidence, and the colour is that of its mirror reflection in daylight. They and ε are means over polarisations. The film is free-standing and has that mean ε, and the sunlight is AM1.5G. The sphere is far smaller than the wavelength, and a value for a range is a mean over photon energy. The dip is the lowest clear local minimum from 390 to 750 nm, and its place is only rough.", "r²SCAN puts the filled d bands of Cu too high, so any transitions from them begin too low, in a true metal by some tenths of an eV.", "The lowest plasmon is taken as the first energy at which ε₁ rises through zero with an ε₂ under 2, or under 5 if that zero is sharp. The strongest peak of energy loss can lie far higher. Over 8 eV ε₁ often grazes zero, so the plasmon can be many eV wide, and another zero could have counted. Its energy hasn't been tested against measurement."], "structure": {"cell": {"a": 6.438}, "sites": [["Hf", "4a", 0, 0, 0], ["Ir", "4c", 0.25, 0.25, 0.25], ["Cu", "4d", 0.75, 0.75, 0.75], ["In", "4b", 0.5, 0.5, 0.5]], "relaxed_in": "r²SCAN", "starting_structure": "a calculated one from the Open Quantum Materials Database"}, "values": {"unscreened_plasma_energy_of_free_electrons_eV": 4.61, "lowest_plasmon_eV": 13.83, "interband_onset_eV": null, "reflectance_percent": {"450 nm": 51, "550 nm": 36, "633 nm": 45, "650 nm": 46}, "permittivity_at_633_nm": {"ε1": 2.2, "ε2": 14}, "dip_in_reflectance": {"wavelength_nm": 560, "reflectance_percent": 36}, "interband_ε2": {"0.5 eV": 40, "0.75 eV": 10, "1 eV": 4.8, "1.25 eV": 10, "1.5 eV": 19, "2 eV": 12, "3 eV": 19, "5 eV": 17}, "colour_CIELAB": {"L*": 68, "a*": 9, "b*": -12, "C*": 16}, "sunlight_absorbed_by_an_opaque_piece_percent": 50, "daylight_through_a_10_nm_film_percent": 37, "absorption_of_a_small_sphere_in_water_um2_per_um3": {"400 to 700 nm": 11, "700 to 1350 nm": 7.0}, "mean_interband_ε2_from_800_to_2500_nm": 13}, "ground_state": {"method": "r²SCAN", "program": "dft", "energy_above_hull_meV_per_atom": 72, "magnetic_order": "none"}, "notes_on_the_results": {"notes": ["The mean ε₁ first rises through zero at 1.07 eV, but with an ε₂ of 6.4 that is too damped to count as a plasmon. The lowest zero that is sharp, or has little loss, is the plasmon at 13.83 eV.", "Up to 8 eV, the mean ε₂ of the transitions between bands has local peaks of 25 at 1.6 eV, 26 at 2.8 eV, 17 at 5.0 eV and 11 at 6.1 eV. It is already over 1 at 0.3 eV, the lowest energy that is looked at, so no onset is given. A clear window, in which it stays under 1 just above the plasmon, is looked for only where the plasmon lies under 5 eV.", "Between 0.5 and 5 eV, a small sphere of it in water absorbs with its most prominent peak at 1.03 eV, where its cross-section for each volume is 17 μm² per μm³ and ε is −3.2 + 6.6i. By 5 eV that cross-section has risen further, to 31. The sphere's plasmon needs ε₁ near −3.5 and a small ε₂."]}, "run_times": {"this_property": ["r²SCAN single point with independent-particle optics (4 atoms, 1,024 k-points, 69 bands, k·p interpolation between the k-points): 26 s on 4 vCPUs (AMD EPYC)."]}}